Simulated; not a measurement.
{"subject": "Diffusion of one Pt adatom at an A step (with a square microfacet) of Ru(0001)", "series": ["Adatoms at an A step (with a square microfacet) of Ru(0001), in which the adatom changes", "Pt adatoms at an A step (with a square microfacet) of metals' close-packed faces, in which the substrate's metal changes"], "substrate": "The cell has Ru₁₀₈ and one adatom, in 8.07 × 19.12 Å at 90°, and is 24.5 Å high. It was cut from the hcp crystal (a = 2.691 Å in PBEsol, and r²SCAN+rVV10's c/a of 1.577), with close-packed rows along x, and its lowest 54 atoms are held. The slab is the vicinal (1 0 -1 8) face, whose straight steps have no kinks and lie only four or five rows apart. The clean slab was relaxed in each semilocal method, also from one random shake, which found nothing lower by over 0.02 eV. No other reconstruction was tried, whatever the real face does.", "method": {"PBEsol": "Plane-wave PAW in the DFT code, with a cutoff of 420 eV (the middle of a smooth one), 4 × 2 k-points shifted off Γ, Gaussian smearing of 0.15 eV extrapolated to zero, and a dipole correction. Sites and saddles were run without spin, unless a test of each found a lower magnetic state. Each site and saddle is converged to 0.03 eV/Å on DFT's own forces, and each saddle's DFT curvature along its path is negative or nearly zero, unless a doubt says otherwise. Forces had an SCF tolerance of 1e-6 eV an atom, which is looser than the default. Each energy had the default, and the program's search for lower electronic states. In a magnetic slab that search keeps the order of the slab's moments.", "r²SCAN+rVV10": "Converged in the same way at its own lattice constant (+0.2%), with a cutoff of 570 eV. Its points began at PBEsol's, and it had no search of its own for other sites or paths.", "RPBE": "Converged in the same way at its own lattice constant (+1.6%), with a cutoff of 420 eV. Its points began at PBEsol's, and it had no search of its own for other sites or paths.", "search": "The learned potential PET-MAD-S v1.6.0 and then PET-OMAD-S v1.0.0, corrected to this case's 50 PBEsol points, proposed the structures. From 18 unlike places it found 8 sites and traced 5 paths between sites, and 3 exchanges with one surface atom, of which DFT followed the lowest if it came within about 0.6 eV of the hops. Every energy here is DFT's, but which sites a saddle joins, and the stability of each point in other directions, rest on that corrected potential.", "left_out": "The energies have no zero-point or thermal part, and no spin–orbit coupling. The cell is neutral, and the surface has no defects but those named."}, "known_errors": ["Against 5 measured barriers along steps, r²SCAN+rVV10's median error is 35% (0.27 eV), and against 10 measured Ehrlich–Schwoebel barriers it is 0.15 eV (120% of their mean size), with 0.68 eV the worst. PBEsol's are 39% and 136%, and RPBE's 30% and 98%. Always guessing the median measured value would err by 18% and 0.05 eV (44%), so both miss our marks. It was noticed afterwards that one measured descent probably counts from a trap at the step's brink. Counted so, r²SCAN+rVV10's median error falls to 0.10 eV (85%), which still misses. Real steps have kinks, at which descent can be easier. On flat faces, mostly of metals, r²SCAN+rVV10's barriers have a median error of 26% against 87 measurements, which misses our mark of 20%.", "Against 26 measured adsorption energies of metal atoms, nearly all on metals, r²SCAN+rVV10's median error is 26% (0.53 eV; always guessing the measured median gives 15%), and it binds too strongly in 21. That misses our mark of 10%.", "A harder search from other starts, begun on another potential, was made for 7 random cases of this sort (1 slower one had not ended, and may do worse). It changed none of 27 barriers by over 0.03 eV, and 1 more had a value in only one of the searches. Rearranged structures are only met by chance, and it met one over 0.1 eV below the usual search's lowest in none of those cases.", "In 4 random cases at steps, one more layer with a finer k-mesh and more vacuum changed barriers by a mean of 0.02 eV (4% of their mean size) and at most 0.05 eV, and adsorption energies by a mean of 0.01 eV (1% or less of their mean size) and at most 0.01 eV. It changed one case's Ehrlich–Schwoebel barriers by more, from +0.09 to -0.06 eV by a hop, and from -0.07 to -0.16 by exchange. Wider terraces weren't tried. "], "meanings": "An adsorption energy is from the clean slab and the free atom, and is negative where the atom binds. The terrace's hop runs along the step, between the first and second rows behind the edge's own. A barrier for descending counts from the lowest site at the brink, or from the terrace's if the brink has none. An Ehrlich–Schwoebel barrier is the descent's saddle less that of the terrace's hop. In an exchange the adatom takes the place of an atom of the edge, and pushes it out to the step's foot. Exchange on the terrace and along the foot isn't covered, though on some (100) faces it is the terrace's easier move.", "doubts": ["Some of these results are doubtful; see the notes after them."], "energies_eV": {"barrier for hopping on the terrace": {"PBEsol": 0.321, "r²SCAN+rVV10": 0.326, "RPBE": 0.274}, "barrier for hopping along the step's foot": {"PBEsol": 0.831, "r²SCAN+rVV10": 0.793, "RPBE": 0.69}, "barrier for descending by a hop": {"PBEsol": 0.694, "r²SCAN+rVV10": 0.672, "RPBE": 0.544}, "Ehrlich–Schwoebel barrier, by a hop": {"PBEsol": 0.254, "r²SCAN+rVV10": 0.268, "RPBE": 0.126}, "barrier for descending by exchange": {"PBEsol": 0.792, "r²SCAN+rVV10": 0.697, "RPBE": 0.764}, "Ehrlich–Schwoebel barrier, by exchange": {"PBEsol": 0.352, "r²SCAN+rVV10": 0.293, "RPBE": 0.346}, "energy at the step's foot, from the terrace": {"PBEsol": -1.244, "r²SCAN+rVV10": -1.197, "RPBE": -0.976}, "adsorption energy at the step's foot": {"PBEsol": -7.005, "r²SCAN+rVV10": -6.716, "RPBE": -5.545}}, "agreement_between_methods": ["The barrier for hopping along the step's foot spans 0.141 eV among these 3 methods, or 18% of their mean size.", "The adsorption energy at the step's foot spans 1.460 eV among these 3 methods, or 23% of their mean size.", "Of descent by a hop and descent by exchange, descent by a hop is lower in PBEsol, r²SCAN+rVV10 and RPBE.", "They agree on the sign of each energy that more than one of them gives."], "rates_per_second": {"about": "At 25, 100, 250 and 400 °C, for crossing one copy of that saddle from the site that its barrier counts from, by transition-state theory with no tunnelling or recrossing. Every method takes PBEsol's prefactors, which treat the adatom alone, on a held slab, as a quantum harmonic oscillator. The prefactors haven't been checked against measurements, and an error of 0.1 eV in a barrier changes a rate 49-fold at 25 °C and 5.6-fold at 400 °C.", "hopping on the terrace": {"prefactor": "2.0e12, 2.0e12, 2.0e12, 2.0e12 (from vibrations of 2.2, 2.2 and 4.3 THz at the site, and 2.4 and 4.4 THz across the saddle)", "PBEsol": "7.6e6, 9.4e7, 1.6e9, 8.0e9", "r²SCAN+rVV10": "6.3e6, 8.0e7, 1.5e9, 7.3e9", "RPBE": "4.7e7, 4.0e8, 4.6e9, 1.8e10", "fastest_over_slowest": "7.6, 5, 3.2, 2.5"}, "hopping along the step's foot": {"prefactor": "3.7e12, 3.7e12, 3.7e12, 3.7e12 (from vibrations of 2.6, 3.0 and 4.1 THz at the site, and 2.0 and 4.4 THz across the saddle)", "PBEsol": "3.3e-2, 2.2e1, 3.6e4, 2.2e6", "r²SCAN+rVV10": "1.5e-1, 7.2e1, 8.4e4, 4.2e6", "RPBE": "8.0e0, 1.8e3, 8.3e5, 2.5e7", "fastest_over_slowest": "2.4e2, 80, 23, 11"}, "descending by a hop": {"prefactor": "1.8e12, 1.8e12, 1.8e12, 1.8e12 (from vibrations of 1.9, 2.0 and 4.5 THz at the site, and 2.2 and 4.5 THz across the saddle)", "PBEsol": "3.3e0, 7.5e2, 3.7e5, 1.1e7", "r²SCAN+rVV10": "7.8e0, 1.5e3, 6.0e5, 1.7e7", "RPBE": "1.1e3, 8.0e4, 1.0e7, 1.5e8", "fastest_over_slowest": "3.4e2, 1.1e2, 28, 13"}, "descending by exchange": {"prefactor": "2.0e12, 2.0e12, 2.0e12, 2.0e12 (assumed to be that for hopping on the terrace, so these rates may be tenfold off or more)", "PBEsol": "8.3e-2, 4.1e1, 4.8e4, 2.4e6", "r²SCAN+rVV10": "3.4e0, 7.8e2, 3.9e5, 1.2e7", "RPBE": "2.5e-1, 9.7e1, 8.8e4, 3.9e6", "fastest_over_slowest": "40, 19, 8.2, 5.1"}}, "sites_and_saddles_in_PBEsol": {"terrace site": {"nearest_neighbours_A": "3 Ru at 2.51", "distance_beyond_the_edge's_row_A": -2.97, "height_over_the_edge's_row_A": 1.92, "most_displaced_atom_of_the_slab": "Ru, by 0.13 Å", "adatom's_Bader_charge_e": -0.38, "adatom's_Hirshfeld_moment_muB": 0.0, "change_in_the_work_function_eV": -0.13, "atoms_around_the_adatom_A": "Pt 0.00 0.00 0.00; Ru 1.45 1.23 -1.63; Ru 0.00 -1.24 -2.18; Ru -1.45 1.23 -1.63; Ru 0.00 3.37 -1.21; Ru 2.70 -1.13 -2.19; Ru -2.70 -1.13 -2.19; Ru 0.00 0.85 -3.85"}, "saddle on the terrace": {"energy_over_the_terrace_site_eV": 0.321, "nearest_neighbours_A": "1 Ru at 2.46, 1 Ru at 2.47, 1 Ru at 2.90", "distance_beyond_the_edge's_row_A": -3.45, "height_over_the_edge's_row_A": 2.04, "most_displaced_atom_of_the_slab": "Ru, by 0.11 Å", "adatom's_Bader_charge_e": -0.37, "adatom's_Hirshfeld_moment_muB": 0.0, "change_in_the_work_function_eV": -0.11, "adatom's_rough_share_of_the_motion_along_the_path": 0.95, "atoms_around_the_adatom_A": "Pt 0.00 0.00 0.00; Ru 0.85 -0.71 -2.20; Ru -0.60 1.73 -1.66; Ru -1.84 -0.63 -2.15; Ru 2.14 1.65 -1.67; Ru -0.52 -2.91 -2.70; Ru -3.25 1.67 -1.69; Ru 0.82 3.85 -1.22; Ru 0.82 1.35 -3.87"}, "site at the brink": {"energy_over_the_terrace_site_eV": -0.119, "nearest_neighbours_A": "2 Ru at 2.52, 1 Ru at 2.54", "distance_beyond_the_edge's_row_A": -0.65, "height_over_the_edge's_row_A": 2.0, "most_displaced_atom_of_the_slab": "Ru, by 0.06 Å", "adatom's_Bader_charge_e": -0.39, "adatom's_Hirshfeld_moment_muB": 0.0, "change_in_the_work_function_eV": -0.07, "atoms_around_the_adatom_A": "Pt 0.00 0.00 0.00; Ru 1.37 1.13 -1.79; Ru -1.37 1.13 -1.79; Ru 0.00 -1.12 -2.28; Ru 2.71 -1.08 -2.27; Ru -2.71 -1.08 -2.27; Ru 0.00 0.88 -3.93"}, "saddle of the descent by a hop": {"energy_over_the_terrace_site_eV": 0.576, "nearest_neighbours_A": "2 Ru at 2.43", "distance_beyond_the_edge's_row_A": 0.94, "height_over_the_edge's_row_A": 1.83, "most_displaced_atom_of_the_slab": "Ru, by 0.07 Å", "adatom's_Bader_charge_e": -0.38, "adatom's_Hirshfeld_moment_muB": 0.0, "change_in_the_work_function_eV": 0.03, "adatom's_rough_share_of_the_motion_along_the_path": 0.97, "atoms_around_the_adatom_A": "Pt 0.00 0.00 0.00; Ru -1.38 -0.51 -1.94; Ru 1.38 -0.51 -1.94; Ru 0.00 -2.66 -2.46; Ru -1.35 1.59 -3.58; Ru 1.35 1.59 -3.58; Ru 0.00 -0.69 -4.11"}, "saddle of the descent by exchange": {"energy_over_the_terrace_site_eV": 0.673, "nearest_neighbours_A": "1 Ru at 2.41, 1 Ru at 2.49, 1 Ru at 2.63, 1 Ru at 2.84", "distance_beyond_the_edge's_row_A": -0.51, "height_over_the_edge's_row_A": 1.43, "most_displaced_atom_of_the_slab": "Ru, by 1.29 Å, with its neighbours 1 Ru at 2.35, 1 Ru at 2.36, 1 Pt at 2.41, 1 Ru at 2.66 Å", "adatom's_Bader_charge_e": -0.45, "adatom's_Hirshfeld_moment_muB": 0.0, "change_in_the_work_function_eV": 0.04, "adatom's_rough_share_of_the_motion_along_the_path": 0.38, "atoms_around_the_adatom_A": "Pt 0.00 0.00 0.00; Ru 1.19 1.83 -1.02; Ru -0.93 -1.47 -1.78; Ru -2.19 0.78 -1.23; Ru 1.81 -1.37 -1.70; Ru -0.88 0.63 -3.40; Ru 3.30 0.79 -1.24; Ru 1.79 0.63 -3.31; Ru 0.43 2.96 -2.94"}, "site at the step's foot": {"energy_over_the_terrace_site_eV": -1.244, "nearest_neighbours_A": "2 Ru at 2.57, 2 Ru at 2.63, 1 Ru at 2.72", "distance_beyond_the_edge's_row_A": 2.29, "height_over_the_edge's_row_A": 0.07, "most_displaced_atom_of_the_slab": "Ru, by 0.04 Å", "adatom's_Bader_charge_e": -0.42, "adatom's_Hirshfeld_moment_muB": 0.0, "change_in_the_work_function_eV": 0.03, "atoms_around_the_adatom_A": "Pt 0.00 0.00 0.00; Ru 1.38 -0.11 -2.17; Ru -1.38 -0.11 -2.17; Ru 1.34 -2.19 -0.56; Ru -1.34 -2.20 -0.56; Ru 0.00 2.13 -1.69; Ru 0.00 -2.42 -2.69; Ru -2.70 2.14 -1.71; Ru 2.70 2.14 -1.71"}, "saddle along the step's foot": {"energy_over_the_terrace_site_eV": -0.414, "nearest_neighbours_A": "1 Ru at 2.45, 1 Ru at 2.64, 1 Ru at 2.78, 1 Ru at 2.79", "distance_beyond_the_edge's_row_A": 2.73, "height_over_the_edge's_row_A": 0.09, "most_displaced_atom_of_the_slab": "Ru, by 0.12 Å", "adatom's_Bader_charge_e": -0.39, "adatom's_Hirshfeld_moment_muB": 0.0, "change_in_the_work_function_eV": 0.0, "adatom's_rough_share_of_the_motion_along_the_path": 0.98, "atoms_around_the_adatom_A": "Pt 0.00 0.00 0.00; Ru -0.01 -0.53 -2.40; Ru -0.01 -2.54 -0.70; Ru 1.32 1.66 -1.80; Ru -1.34 1.66 -1.80; Ru 2.68 -0.53 -2.30; Ru -2.70 -0.53 -2.30; Ru 2.69 -2.62 -0.68; Ru -2.71 -2.62 -0.68"}}, "clean_surface": {"work_function_eV": {"PBEsol": 4.84, "r²SCAN+rVV10": 4.81, "RPBE": 4.54}, "largest_Hirshfeld_moment_of_an_atom_muB": {"PBEsol": 0.0, "r²SCAN+rVV10": 1.0, "RPBE": 0.0}}, "free_atom": {"moment_muB": {"PBEsol": 2.0, "r²SCAN+rVV10": 2.0, "RPBE": 2.0}, "has_fractional_occupations_in": ["PBEsol"]}, "notes_on_the_results": {"doubts": ["The clean slab is magnetic in r²SCAN+rVV10 (up to 1.00 μB on an atom), but not in PBEsol and RPBE. That magnetism may be an error of the functional, which its values then carry."]}, "run_times": ["r²SCAN+rVV10 relaxation of a bulk metal in the DFT code (2 atoms): 12 s on 8 vCPUs (AMD EPYC).", "r²SCAN+rVV10 relaxation of a clean slab (108 atoms): 6,406 s on 16 vCPUs (AMD EPYC).", "PBEsol relaxation of a bulk metal in the DFT code (2 atoms): 8 s on 8 vCPUs (AMD EPYC).", "PBEsol relaxation of a clean slab, 2 runs (108 atoms): 129 to 625 s each on 16 vCPUs (AMD EPYC).", "search for sites and paths on the learned potential PET-MAD-S v1.6.0 (109 atoms): 537 s on 8 vCPUs (AMD EPYC).", "PBEsol single points that steer the search in the DFT code, 8 runs (109 atoms): 146 to 579 s each on 16 vCPUs (AMD EPYC, AMD EPYC 9755, Intel Xeon, Intel Xeon 6975P-C).", "search for sites and paths on the learned potential PET-OMAD-S v1.0.0, corrected to the DFT points so far, 3 runs (109 atoms): 257 to 299 s each on 8 vCPUs (AMD EPYC, Intel Xeon).", "PBEsol points that settle a minimum, and its search for lower states, in the DFT code, 3 runs (109 atoms): 779 to 1,795 s each on 16 vCPUs (AMD EPYC, Intel Xeon, Intel Xeon 6975P-C).", "PBEsol points that settle a saddle, and its search for lower states, in the DFT code, 4 runs (109 atoms): 746 to 3,098 s each on 16 vCPUs (AMD EPYC, Intel Xeon).", "PBEsol single point of a clean slab, with the search for lower states, in the DFT code (108 atoms): 435 s on 16 vCPUs (AMD EPYC).", "PBEsol states of a free atom in the DFT code (1 atoms): 16 s on 8 vCPUs (AMD EPYC).", "PBEsol single points for the adatom's vibrations in the DFT code, 6 runs (109 atoms): 417 to 1,083 s each on 16 vCPUs (AMD EPYC, AMD EPYC 9755, Intel Xeon, Intel Xeon 6975P-C).", "single point of the clean slab, with no result as it ran out of memory: 7,143 s on 16 vCPUs (Intel Xeon).", "r²SCAN+rVV10 single point of a clean slab, with the search for lower states, in the DFT code (108 atoms): 8,867 s on 32 vCPUs (AMD EPYC 9755).", "r²SCAN+rVV10 states of a free atom in the DFT code (1 atoms): 323 s on 8 vCPUs (AMD EPYC).", "r²SCAN+rVV10 points that settle a minimum, and its search for lower states, in the DFT code, 3 runs (109 atoms): 4,722 to 7,797 s each on 32 vCPUs (AMD EPYC).", "r²SCAN+rVV10 points that settle a saddle, and its search for lower states, in the DFT code, 4 runs (109 atoms): 6,095 to 13,840 s each on 32 vCPUs (AMD EPYC, AMD EPYC 9755, Intel Xeon).", "RPBE relaxation of a bulk metal in the DFT code (2 atoms): 8 s on 8 vCPUs (AMD EPYC).", "RPBE relaxation of a clean slab, 2 runs (108 atoms): 229 to 538 s each on 16 vCPUs (AMD EPYC).", "RPBE single point of a clean slab, with the search for lower states, in the DFT code (108 atoms): 675 s on 16 vCPUs (AMD EPYC).", "RPBE states of a free atom in the DFT code (1 atoms): 24 s on 8 vCPUs (AMD EPYC).", "RPBE points that settle a minimum, and its search for lower states, in the DFT code, 3 runs (109 atoms): 633 to 1,690 s each on 16 vCPUs (AMD EPYC, Intel Xeon, Intel Xeon 6975P-C).", "RPBE points that settle a saddle, and its search for lower states, in the DFT code, 4 runs (109 atoms): 792 to 2,670 s each on 16 vCPUs (AMD EPYC 9755, Intel Xeon)."]}